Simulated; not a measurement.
{"formula": "AgPd2O3", "space_group": "P-3m1", "property": "spin–orbit splittings at the band edges", "method": {"name": "r²SCAN with spin–orbit coupling", "program": "dft", "known_error": "In our tests on 11 semiconductors with no atom heavier than tellurium, r²SCAN's split-off energies were typically 5% under the measured ones (in Carrier and Wei, arXiv:cond-mat/0403409), while its gaps are usually too narrow, and its spin splittings have had only one test against measurement (Sakano et al., arXiv:1205.3005)."}, "notes": ["The bands, and so the gap, were made self-consistent with spin–orbit coupling, with no atom moved.", "The crystal has an inversion, which with time reversal keeps every level twofold, so no band's spins are split.", "Coordinates of k are in the reciprocal axes of the conventional cell.", "The remaining notes are on the crystal's structure and ground state.", "r²SCAN puts Cu's and Ag's filled d levels too high, so such a compound's gap is typically 0.8 to 1.5 eV too narrow, and can close."], "caution": "Some of these results are doubtful; see the notes after them.", "structure": {"cell": {"a": 6.131, "c": 4.912}, "sites": [["Ag", "2d", "1/3", "2/3", 0.4412], ["Pd", "1a", 0, 0, 0], ["Pd", "3e", 0.5, 0, 0], ["O", "6i", 0.17, 0.83, 0.7986]], "relaxed_in": "r²SCAN", "starting_structure": "a calculated one from the Alexandria database"}, "values": {"r²SCAN_gap_without_the_coupling_eV": 0.21, "r²SCAN_gap_with_the_coupling_eV": 0.13, "valence_top_at": "near k = (0, 0, 0.25)", "conduction_bottom_at": "L", "valence_spin_splitting_meV": 0, "valence_spin_splitting_coefficient_α_eV_Å": 0, "conduction_spin_splitting_meV": 0, "conduction_spin_splitting_coefficient_α_eV_Å": 0}, "ground_state": {"method": "r²SCAN", "program": "dft", "energy_above_hull_meV_per_atom": 54, "magnetic_order": "none"}, "notes_on_the_results": {"notes": ["In so narrow a gap the coupling may have inverted the bands, which this calculation doesn't check.", "Without the coupling, neither edge is a threefold level that lies clear of the other bands, so no split-off energy is given."]}, "run_times": {"this_property": ["r²SCAN+SOC single point with band energies (12 atoms, 150 k-points, with a search for the band edges over many further k-points): 10 s on 16 vCPUs (AMD EPYC)."]}}